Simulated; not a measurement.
{"formula": "CsLiMoO4", "space_group": "F-43m", "property": "electronic permittivity and Born charges", "method": {"name": "HSE06 perturbation theory, with the ions held, on the structure from r²SCAN", "program": "dft", "known_error": "In our tests of HSE06 on 19 crystals without moments, the electronic permittivity was typically 2% from the measured one, and at worst 35% too low."}, "notes": ["The indices and the reflectance, at normal incidence, hold well below the gap and above the vibrations, and the polarisability is by Clausius and Mossotti's relation.", "Tensors have x along a and y in the plane of a and b, and a Born tensor is that of the atom at its site's listed position, with a row for each direction of the field.", "The remaining notes are on the crystal's structure and ground state.", "A real form can lie above another if it is made at high pressure or temperature. DFT can also misrank two forms, as r²SCAN puts rutile above anatase, and hcp Co above bcc.", "In a wide-gap oxide of Ti, V, Nb, Ta, Mo or W, the gap in r²SCAN is typically 0 to 15% below the measured edge of absorption, by our tests."], "caution": "Some of these results are doubtful; see the notes after them.", "values": {"electronic_permittivity": 2.41, "refractive_index": 1.55, "principal_refractive_indices": [1.554, 1.554, 1.554], "birefringence": 0.0, "reflectance_below_the_gap": 0.047, "electronic_polarisability_Å3_per_formula_unit": 11.4, "electronic_permittivity_tensor": [[2.41, 0, 0], [0, 2.41, 0], [0, 0, 2.41]], "born_charges_e": [{"site": "Cs", "mean": 1.3}, {"site": "Li", "mean": 1.37}, {"site": "Mo", "mean": 3.56}, {"site": "O", "mean": -1.56, "tensor": [[-1.56, -0.75, -0.75], [-0.75, -1.56, -0.75], [-0.75, -0.75, -1.56]]}]}, "measured": ["The measured electronic permittivity is 2.47, from refractive indices by prism coupling, on a single crystal (Xu et al., National Science Review, 2020).", "Measured: electronic permittivity 2.468 (cubic, point group -43m, single crystal, prism coupling with Sellmeier fit)."], "structure": {"cell": {"a": 8.415}, "sites": [["Cs", "4a", 0, 0, 0], ["Li", "4c", 0.25, 0.25, 0.25], ["Mo", "4b", 0.5, 0.5, 0.5], ["O", "16e", 0.379, 0.379, 0.379]], "relaxed_in": "r²SCAN", "starting_structure": "a calculated one from the Materials Project"}, "ground_state": {"method": "r²SCAN", "program": "dft", "energy_above_hull_meV_per_atom": 7, "magnetic_order": "none"}, "notes_on_the_results": {"notes": ["The structure's stability wasn't tested in HSE06. In r²SCAN a vibration at Γ is imaginary, at 72i cm⁻¹.", "The remaining notes are on the crystal's structure and ground state.", "The crystal lies 7 meV per atom above another structure of this formula, one from OQMD in space group Cc."]}, "run_times": {"this_property": ["HSE06 single point (7 atoms, 16 k-points): 6 s on 16 vCPUs (AMD EPYC).", "HSE06 DFPT permittivity and Born charges with their ground state (7 atoms, 16 k-points, further k-points of its own for the field's response): 15 s on 16 vCPUs (AMD EPYC).", "Together these used 5.6 vCPU-minutes."]}}